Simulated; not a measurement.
{"formula": "La2NiGa7", "space_group": "P-4m2", "property": "orbital make-up of the electronic states", "method": {"name": "r²SCAN, with Löwdin's projections of the states", "program": "our DFT code", "known_error": "In our tests on 61 crystals, our DFT code and VASP agreed within 0.05 eV on a centre and 1 point on a share nine times in ten, but another choice of orbitals often changes a share by 10 to 60% of itself, and typically moves a centre by 0.1 eV, or by 0.3 for an early metal's d and 0.7 for a metal's p."}, "notes": ["Our DFT code projects the states on free atoms' orbitals, made orthogonal by Löwdin's method, and our own script averages over energy, so counts and shares are approximate.", "A shell's centre is the mean energy of the middle 80% of its filled states, over all its element's atoms, and its marks are the means around their 10% and 90% points. Its count includes its share of the bonds, so a formally empty shell has one too.", "Energies are from the Fermi level, and states are counted down to −12 eV, or −17 for La 5d, Ga 4s and Ga 4p. A shell may have gaps between its marks, so its centre is a mean and needn't be a level. Weight in a distant band can pull a mark far out, and the centre too.", "Densities of states are of both spins, and are converged to about 5%, except beside narrow peaks and in dips. Those at the Fermi level are averaged over about 0.1 eV, so beside a steep edge they take in its tail.", "The rest of the states lies in shells that aren't named, such as most elements' outer s, or in no orbital, as between the atoms. Most metals' empty p shells aren't projected on, so their neighbours' counts and shares take in part of that weight.", "The d shell of La is wide enough to take in part of the neighbours' states, so its weight in the filled states and at the Fermi level can be too high.", "The f shell of La is empty in the free atom, so its count is mixed in from other states, and its weight in the filled states and at the Fermi level depends much on the projection."], "values": {"filled_shells": {"La 5d": {"electrons_per_atom": 2.1, "centre_eV": -2.55, "lower_mark_eV": -7.5, "upper_mark_eV": -0.4}, "La 4f": {"electrons_per_atom": 0.2, "centre_eV": -1.6, "lower_mark_eV": -4.9, "upper_mark_eV": -0.2}, "Ni 3d": {"electrons_per_atom": 8.9, "centre_eV": -1.49, "lower_mark_eV": -2.5, "upper_mark_eV": -0.7}, "Ga 4s": {"electrons_per_atom": 1.0, "centre_eV": -6.99, "lower_mark_eV": -10.0, "upper_mark_eV": -2.7}, "Ga 4p": {"electrons_per_atom": 2.1, "centre_eV": -3.53, "lower_mark_eV": -8.2, "upper_mark_eV": -0.9}}, "states_at_the_fermi_level_per_eV_per_atom": 0.36, "mean_states_per_eV_per_atom_in_ranges_from_the_fermi_level": {"−1.5 to 0 eV": 0.66, "−0.3 to 0 eV": 0.4, "0 to 0.3 eV": 0.31, "0 to 1.5 eV": 0.45}, "shares_at_the_fermi_level_percent": {"Ga 4p": 37, "La 5d": 27, "Ni 3d": 15, "Ga 4s": 9, "La 4f": 6, "the rest": 5}, "states_at_the_fermi_level_per_eV_per_atom_of_its_element": {"La 5d": 0.49, "La 4f": 0.1, "Ni 3d": 0.56, "Ga 4s": 0.047, "Ga 4p": 0.19}}, "structure": {"cell": {"a": 4.308, "c": 10.43}, "sites": [["La", "2g", 0, 0.5, 0.2422], ["Ni", "1a", 0, 0, 0], ["Ga", "1b", 0.5, 0.5, 0], ["Ga", "1c", 0.5, 0.5, 0.5], ["Ga", "1d", 0, 0, 0.5], ["Ga", "2g", 0, 0.5, 0.6388], ["Ga", "2g", 0, 0.5, 0.8803]], "relaxed_in": "r²SCAN", "starting_structure": "a calculated one from the Alexandria database"}, "ground_state": {"method": "r²SCAN", "program": "our DFT code", "energy_above_hull_meV_per_atom": 63, "magnetic_order": "none"}, "notes_on_the_results": {"notes": ["Within 1.5 eV of the Fermi level the density of states, per eV and atom and averaged over about 0.1 eV, is highest (1.09) at −1.35 eV. It stays above half of that from −2.88 to −0.63 eV, which reaches beyond those 1.5 eV. Within 1.5 eV of the Fermi level it is lowest (0.15) at +0.35 eV.", "The remaining notes are on the crystal's structure and ground state.", "The crystal lies 63 meV per atom above another structure of this formula, one built by analogy with a form of La₂NiAl₇, in space group I4_1md."]}, "run_times": {"this_property": ["Our DFT code, r²SCAN single point with density of states (10 atoms, 256 k-points, 1,575-point k-mesh for the density of states): 45 s on 16 vCPUs (Intel Xeon)."]}}